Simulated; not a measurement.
{"subject": "A step of wet etching: the Y–O bond of YCl₂(H₂O)–OY(OH)₂(H₂O), attacked in water by H₃O⁺ (hydrolysis), with 3 further water molecules", "context": "The cluster is a free molecule that stands for one site of Y₂O₃, with no lattice to hold it. A metal starts with at most four neighbours here, fewer than it has in many solids, and so may react far more easily than its film. Its levels include its uptake of water, which is taken to be fast, so they aren't like for like with a nonmetal's. It can take up only the case's own few waters, which it shares with any second metal, so it may still have too few. The etchant is met in acid baths. Clusters and etchants are crossed systematically, so this needn't be a workable etch, and one step's rate isn't a film's etch rate.", "cluster_smiles": "[OH][Y]([OH])(<-[OH2])[O:2][Y:1](<-[OH2])([Cl])[Cl]", "etchant_smiles": "[OH3+:3]", "numbered_atoms": "1 is the centre, 2 leaves it, and 3 or an atom like it attacks. Protons on N, O, S and halogens are free to move, so the names are of the starting forms.", "total_charge": 1, "method": {"search": "A learned potential (OrbMol-v2), with a correction for the solvent that we fitted to DFT, searched at random for the complexes, intermediates and saddles, with protons passing directly or by way of the other molecules. It kept only paths on which the named etchant breaks the named bond, though a water may bind the centre too, and which leave the cluster's other bonds whole. So an attack by another of the molecules, on another bond or on a capping group may be faster. It also left out structures with a further bridge to a metal, which can be much lower. Most of that search ran on a quicker network that we taught to copy the potential, which then refined the lowest. A second search tried more of the waters on each metal, and other ways of sharing them and their protons, at the minima and saddles of the likelier paths, and a third did so again at those that then seemed to decide the barrier. DFT converged those that seemed clearly lower, and ωB97M-V chose among them. B3LYP-D4 binds each of a metal's ligands about 10 kJ/mol more weakly than ωB97M-V. That, and its liking for H₃O⁺, were then allowed for in choosing those forms, the paths and the side wells. All structures are closed shells, so no path by way of radicals, or of the solid's own electrons and holes, was searched.", "structures_and_vibrations": "B3LYP-D4 in PySCF, in a C-PCM continuum of water with SMD's radii (but at least 2 Å for metals), then converged the lowest candidates, followed each saddle downhill to both its ends by relaxations in short steps, and gave the vibrations, by differences of its forces. Its basis is def2-SVP on H to F, and def2-TZVP on heavier atoms without the main groups' f functions, with diffuse functions on N, chalcogens and halogens. Every structure, vibration and energy here is from DFT or beyond. ", "energies": "Final energies are single points by PySCF, in the def2-TZVPD basis with density fitting, in SMD's continuum of water at 25 °C, with SMD18's radii for Br and I and at least 2 Å for each metal. Elements past Kr have def2's scalar-relativistic core potentials, and there is no other relativity, no spin–orbit coupling and no counterpoise correction. The second continuum is C-PCM, with 1.2 times the van der Waals radii (1.32 Å for H, and at least 2.4 Å for metals) and no surface tensions. The values in a vacuum are on the same structures. There most ions with two or more negative charges don't bind their last electrons, which only the basis holds in. CCSD(T) is a composite estimate of its basis limit in a vacuum, with ωB97M-V's solvation energy added: Hartree–Fock in quadruple zeta, MP2's correlation extrapolated from triple and quadruple zeta (both by PySCF), and Psi4's DLPNO-CCSD(T) less its local MP2 in triple zeta, with its normal cut-offs, but for a tight one on pairs and looser ones on triples. The bases are jun-cc-pV(n+d)Z for H, B to F and Al to Cl, cc-pwCVnZ for the d block, and aug-cc-pwCVnZ less its highest diffuse shell for the heavier p block, with core potentials from Cu on. The d block's outer cores and the heavier p block's d shells are correlated, and other cores are frozen. On 14 small reactions of ours, the local approximation was 0.014 eV (0.6% of their mean size) from canonical CCSD(T) on average, and at most 0.04 eV (3%), and bound every complex a little too weakly.", "charges_and_bond_orders": "Charges, Wiberg's bond orders (both in intrinsic atomic orbitals) and frontier levels are ωB97M-V's in SMD. Atoms are numbered by their lines in that point's own structure, and angles are in degrees.", "free_energies": "A free energy adds to each method's energy the zero-point and thermal terms of a rigid rotor and harmonic oscillator, with Grimme's free-rotor entropy for soft modes, at 1 mol/L. Each state is the lowest arrangement that was found for it, with no symmetry number or entropy of conformers, so values are for one bond. Changes of conformer and of hydrogen bonds, the moves of protons away from an intermediate's centre or within the reactants' and products' complexes, and a metal's uptake of water are all taken to be fast.", "barriers_and_rates": "The barrier is the largest rise in free energy along the path, from the separate reactants, their complex, or any intermediate that is reached before that rise's top. B3LYP-D4, with estimated thermal terms, judges which minima off the path are so reached. But where such a minimum seemed deep enough to raise the barrier, and its way in lay within about 30 kJ/mol of that top, ωB97M-V at 25 °C settles it for all methods. Every method's barrier is along the path that is lowest by ωB97M-V, which needn't be its own lowest. Rates are Eyring's, with no tunnelling or recrossing. The continuum is that of pure water at 25 °C at every temperature, which is a rough stand-in for a hot or concentrated bath, and its own entropy is counted in the energy. Bringing molecules together costs a gas's entropy here, so a barrier from the separate reactants probably grows too fast with temperature, by roughly 15 kJ/mol in 100 K, and these rates give no reliable activation energy."}, "known_errors": "These calculations missed their check against measurements, in every method. On 31 measured rates of molecules in water, ωB97M-V's barriers are 13 kJ/mol (17%) off on average, which is over a hundredfold in rate. It orders 49 of 53 clearly different pairs of molecules' rates rightly, but its differences are about as far off as the measured ones are large. Against 19 etch rates of Si, Ge and their compounds, each taken as one site's barrier, it's 27 kJ/mol (30%) off, and orders only 16 of 21 clear pairs rightly, so it doesn't predict selectivities. Its 22 activation energies are 30 kJ/mol (51%) too low on average. No molecule tested an oxidation, fluoride's attack on Si, or any bond of Si or Ge but Si–O, and nothing tested HfO₂, ZrO₂, a low-k film or any III–V compound but AlN. For metals, ωB97M-V's barriers are 15 kJ/mol (29%) too low on average for eight exchanges on dissolved Al and Ga. Against nine etch rates of metals' oxides they are 44 (54%) too low, and order only 8 of 14 clear pairs rightly. Water's own path also runs in such a bath, so a barrier above water's doesn't mean that this etchant slows the step. In our own tests, three new searches in place of the one, with an earlier and less thorough way of following them up, moved 102 barriers by 4 kJ/mol (6%) on average, 13 of them by over 10, and by at most 26. Converging and vibrating the structures again in a triple-zeta basis on every atom moved 21 smaller cases' barriers by 1.2 kJ/mol (1.4%) on average, and by at most 4. The forces leave out the grid's response. Adding it, on a finer grid, moved 34 structures' free energies by 0.3 kJ/mol on average (0.4% of a typical barrier), and by at most 3.", "separate_reactants": {"about": "The zero of every level is the cluster alone at 1 mol/L, and the etchant together with its waters at 1 mol/L, each in the continuum. The cluster's form has OH(Y) and OH(Y)(Y) in place of the named form's O(Y)(Y) and OH₂(Y), since none was found that is clearly lower by ωB97M-V. Its metal has taken up no more water there, so the other levels include any that it then binds.", "cluster": {"centre": "Y6", "centre's_charge": 1.39, "centre's_neighbours": [{"atoms": "Y6–O5", "group": "OH(Y), which leaves", "length_ang": 2.193, "bond_order": 0.54, "charge": -0.82, "hydrogen_bonds_accepted": 0}, {"atoms": "Y6–O7", "group": "OH", "length_ang": 2.129, "bond_order": 0.68, "charge": -0.86, "hydrogen_bonds_accepted": 1, "angle_from_the_leaving_atom": 101}, {"atoms": "Y6–Cl8", "group": "Cl", "length_ang": 2.582, "bond_order": 0.76, "charge": -0.55, "hydrogen_bonds_accepted": 0, "angle_from_the_leaving_atom": 110}, {"atoms": "Y6–Cl9", "group": "Cl", "length_ang": 2.589, "bond_order": 0.76, "charge": -0.55, "hydrogen_bonds_accepted": 0, "angle_from_the_leaving_atom": 115}], "highest_filled_eV": -10.327, "lowest_empty_eV": 0.377}, "etchant_with_its_waters": {"molecules": "H₃O⁺ + 3 H₂O", "highest_filled_eV": -12.24, "imaginary_modes_counted_as_real_per_cm": ["30i"]}}, "mechanism": "hydrolysis, in which the metal's uptake of water isn't counted as a step of its own", "lowest_path_found": [{"point": "the reactants' complex", "molecules": "Y₂H₁₅O₉Cl₂⁺", "free_energy_at_25_C_kJ_per_mol": {"ωB97M-V": -163.9, "PBE0-D3(BJ)": -135.7, "r²SCAN-D4": -150.3, "LC-ωPBE-D3(BJ)": -154.5, "ωB97M-V in C-PCM": -225.2}, "energy_without_thermal_terms_by_ωB97M-V_kJ_per_mol": -221.6, "centre": "Y6", "centre's_charge": 1.25, "centre's_neighbours": [{"atoms": "Y6–O5", "group": "OH(Y), which leaves", "length_ang": 2.238, "bond_order": 0.48, "charge": -0.81, "hydrogen_bonds_accepted": 0}, {"atoms": "Y6–Cl8", "group": "Cl", "length_ang": 2.649, "bond_order": 0.68, "charge": -0.58, "hydrogen_bonds_accepted": 0, "angle_from_the_leaving_atom": 168}, {"atoms": "Y6–Cl9", "group": "Cl", "length_ang": 2.639, "bond_order": 0.69, "charge": -0.58, "hydrogen_bonds_accepted": 0, "angle_from_the_leaving_atom": 94}, {"atoms": "Y6–O11", "group": "OH₂", "length_ang": 2.344, "bond_order": 0.34, "charge": -0.74, "hydrogen_bonds_accepted": 0, "angle_from_the_leaving_atom": 84}, {"atoms": "Y6–O12", "group": "OH₂", "length_ang": 2.392, "bond_order": 0.32, "charge": -0.69, "hydrogen_bonds_accepted": 0, "angle_from_the_leaving_atom": 85}, {"atoms": "Y6–O13", "group": "OH₂", "length_ang": 2.313, "bond_order": 0.39, "charge": -0.73, "hydrogen_bonds_accepted": 0, "angle_from_the_leaving_atom": 89}]}, {"point": "saddle 1", "what": "Between the two ends of its descents, Y6–O5 breaks.", "unstable_mode_per_cm": "75i", "that_mode_mostly_changes": ["O5–Y6"], "free_energy_at_25_C_kJ_per_mol": {"ωB97M-V": -104.7, "PBE0-D3(BJ)": -85.9, "r²SCAN-D4": -100.0, "LC-ωPBE-D3(BJ)": -99.0, "ωB97M-V in C-PCM": -153.2}, "energy_without_thermal_terms_by_ωB97M-V_kJ_per_mol": -169.5, "centre": "Y6", "centre's_charge": 1.25, "centre's_neighbours": [{"atoms": "Y6–O5", "group": "OH(Y), which leaves", "length_ang": 3.198, "bond_order": 0.09, "charge": -0.85, "hydrogen_bonds_accepted": 1}, {"atoms": "Y6–O7", "group": "OH₂", "length_ang": 2.324, "bond_order": 0.36, "charge": -0.74, "hydrogen_bonds_accepted": 0, "angle_from_the_leaving_atom": 84}, {"atoms": "Y6–Cl8", "group": "Cl", "length_ang": 2.635, "bond_order": 0.71, "charge": -0.56, "hydrogen_bonds_accepted": 0, "angle_from_the_leaving_atom": 157}, {"atoms": "Y6–Cl9", "group": "Cl", "length_ang": 2.632, "bond_order": 0.69, "charge": -0.58, "hydrogen_bonds_accepted": 0, "angle_from_the_leaving_atom": 81}, {"atoms": "Y6–O11", "group": "OH₂", "length_ang": 2.375, "bond_order": 0.34, "charge": -0.69, "hydrogen_bonds_accepted": 0, "angle_from_the_leaving_atom": 126}, {"atoms": "Y6–O12", "group": "OH₂", "length_ang": 2.372, "bond_order": 0.32, "charge": -0.75, "hydrogen_bonds_accepted": 0, "angle_from_the_leaving_atom": 51}, {"atoms": "Y6–O13", "group": "OH₂", "length_ang": 2.299, "bond_order": 0.41, "charge": -0.73, "hydrogen_bonds_accepted": 0, "angle_from_the_leaving_atom": 74}]}, {"point": "the products' complex", "molecules": "YH₇O₄Cl₂ + YH₈O₅⁺", "free_energy_at_25_C_kJ_per_mol": {"ωB97M-V": -108.8, "PBE0-D3(BJ)": -90.1, "r²SCAN-D4": -101.2, "LC-ωPBE-D3(BJ)": -102.8, "ωB97M-V in C-PCM": -143.7}, "energy_without_thermal_terms_by_ωB97M-V_kJ_per_mol": -187.0, "centre": "Y6", "centre's_charge": 1.24, "centre's_neighbours": [{"atoms": "Y6–O5", "group": "OH(Y), which leaves", "length_ang": 3.892, "bond_order": 0, "charge": -0.86, "hydrogen_bonds_accepted": 2}, {"atoms": "Y6–O7", "group": "OH₂", "length_ang": 2.369, "bond_order": 0.32, "charge": -0.72, "hydrogen_bonds_accepted": 0}, {"atoms": "Y6–Cl8", "group": "Cl", "length_ang": 2.626, "bond_order": 0.71, "charge": -0.57, "hydrogen_bonds_accepted": 0}, {"atoms": "Y6–Cl9", "group": "Cl", "length_ang": 2.622, "bond_order": 0.72, "charge": -0.57, "hydrogen_bonds_accepted": 0}, {"atoms": "Y6–O11", "group": "OH₂", "length_ang": 2.422, "bond_order": 0.3, "charge": -0.7, "hydrogen_bonds_accepted": 0}, {"atoms": "Y6–O12", "group": "OH₂", "length_ang": 2.377, "bond_order": 0.32, "charge": -0.72, "hydrogen_bonds_accepted": 0}, {"atoms": "Y6–O13", "group": "OH", "length_ang": 2.202, "bond_order": 0.55, "charge": -0.83, "hydrogen_bonds_accepted": 2}]}], "barrier": {"at_25_C_kJ_per_mol": {"ωB97M-V": 59.2, "PBE0-D3(BJ)": 49.7, "r²SCAN-D4": 50.3, "LC-ωPBE-D3(BJ)": 55.5, "ωB97M-V in C-PCM": 81.5}, "range_over_the_methods_kJ_per_mol": 31.8, "that_range_as_percent_of_ωB97M-V's_barrier": 54, "by_ωB97M-V_it_runs": "from the reactants' complex to saddle 1", "its_parts_by_ωB97M-V_kJ_per_mol": {"energy_in_a_vacuum": 41.1, "the_continuum": 11.0, "zero_point_energy": 0.7, "thermal_enthalpy": -5.5, "minus_T_times_entropy": 11.9}, "the_same_rise_by_the_structures'_B3LYP-D4_kJ_per_mol": 54.7}, "rates": [{"celsius": 25, "barrier_by_ωB97M-V_kJ_per_mol": 59.2, "log10_of_the_rate_per_second_with_1_mol_per_L_of_etchant": {"ωB97M-V": 2.4, "PBE0-D3(BJ)": 4.1, "r²SCAN-D4": 4.0, "LC-ωPBE-D3(BJ)": 3.1, "ωB97M-V in C-PCM": -1.5}}, {"celsius": 80, "barrier_by_ωB97M-V_kJ_per_mol": 61.0, "log10_of_the_rate_per_second_with_1_mol_per_L_of_etchant": {"ωB97M-V": 3.8, "PBE0-D3(BJ)": 5.2, "r²SCAN-D4": 5.2, "LC-ωPBE-D3(BJ)": 4.4, "ωB97M-V in C-PCM": 0.5}}, {"celsius": 160, "barrier_by_ωB97M-V_kJ_per_mol": 63.8, "log10_of_the_rate_per_second_with_1_mol_per_L_of_etchant": {"ωB97M-V": 5.3, "PBE0-D3(BJ)": 6.4, "r²SCAN-D4": 6.3, "LC-ωPBE-D3(BJ)": 5.7, "ωB97M-V in C-PCM": 2.5}}], "net_reaction": {"about": "That bond's reaction with the neutral reagent, between separate molecules in the continuum with no explicit water, each at 1 mol/L but for water, which is pure. The form of [OH][Y]([OH])(<-[OH2])[O][Y](<-[OH2])([Cl])[Cl] that is used has OH(Y) and OH(Y)(Y) in place of the named form's O(Y)(Y) and OH₂(Y), since none was found that is clearly lower by ωB97M-V. Against eight measured equilibria, ωB97M-V's net reactions are 28 kJ/mol (109%) too favourable for the four in which HF replaces a borate's OH, and 6 (47%) off on average for the rest.", "smiles": "O + [OH][Y]([OH])(<-[OH2])[O][Y](<-[OH2])([Cl])[Cl] >> [OH][Y](<-[OH2])([Cl])[Cl] + [OH][Y]([OH])([OH])<-[OH2]", "free_energy_at_25_C_kJ_per_mol": {"ωB97M-V": 39.2, "PBE0-D3(BJ)": 45.9, "r²SCAN-D4": 42.7, "LC-ωPBE-D3(BJ)": 43.3, "CCSD(T)": 40.5, "ωB97M-V in C-PCM": 45.8}, "energy_without_thermal_terms_by_ωB97M-V_kJ_per_mol": 74.4}, "starts_in_the_search": 9961, "series": ["MCl₂(H₂O)–OM(OH)₂(H₂O), in which what changes is the element M", "YCl₂(H₂O)–OY(OH)₂(H₂O) with each etchant"], "structures_ang": {"the separate cluster": ["O -1.137 -1.425 -0.744", "Y -0.395 0.688 -1.357", "O -1.935 2.121 -1.059", "O 0.537 0.737 -3.258", "O 1.119 0.921 0.282", "Y 1.143 -0.282 2.115", "O -0.315 -1.766 1.666", "Cl 0.419 1.149 4.139", "Cl 3.425 -1.382 2.652", "H -0.900 -2.186 -1.298", "H -2.452 2.626 -1.700", "H 1.802 1.600 0.169", "H 0.339 1.222 -4.070", "H -0.853 -1.652 0.215", "H -0.796 -2.371 2.247"], "the reactants' complex": ["O -2.202 0.791 -0.649", "Y -0.870 -0.945 -0.528", "O -1.899 -2.062 1.373", "O 0.452 -0.393 -2.188", "O 0.469 -0.049 1.039", "Y 1.223 2.058 1.008", "O 0.231 -3.114 -0.550", "Cl 2.471 4.355 0.580", "Cl 0.626 2.511 3.539", "O -2.525 -2.276 -1.676", "O 1.790 1.551 -1.210", "O 3.320 1.104 1.654", "O -0.856 2.735 0.254", "H -0.936 3.499 -0.337", "H -2.772 -2.471 1.263", "H 1.021 -1.013 -2.665", "H 3.314 0.192 1.989", "H 0.243 -3.662 0.251", "H 1.125 -3.173 -0.923", "H -1.936 -1.590 2.220", "H 0.584 -0.548 1.861", "H -3.146 -1.837 -2.280", "H 1.889 2.255 -1.868", "H 1.284 0.775 -1.664", "H -2.248 -3.089 -2.128", "H 3.956 1.585 2.207", "H -1.464 1.980 -0.130", "H -3.145 0.833 -0.441"], "saddle 1": ["O -1.068 0.060 1.963", "Y -1.260 1.556 0.410", "O -2.145 3.723 0.900", "O 0.698 2.530 0.620", "O -0.705 0.379 -1.337", "Y 1.822 -1.434 -0.590", "O 0.765 -1.629 1.471", "Cl 4.279 -1.954 0.210", "Cl 2.413 -0.912 -3.101", "O -3.557 1.418 -0.312", "O 1.926 -3.802 -0.731", "O -0.317 -2.102 -1.367", "O 2.349 0.698 0.093", "H -1.149 0.257 2.907", "H -1.673 4.334 1.489", "H 0.930 3.367 0.195", "H -0.662 -1.138 -1.459", "H 0.014 -0.956 1.709", "H 0.430 -2.509 1.702", "H -3.091 3.889 1.039", "H -0.340 0.771 -2.143", "H -4.284 1.713 0.260", "H 1.266 -4.354 -1.179", "H 2.741 -4.324 -0.669", "H -3.862 0.593 -0.723", "H -0.388 -2.519 -2.239", "H 3.172 0.859 0.577", "H 1.697 1.487 0.305"], "the products' complex": ["O -1.075 2.028 0.991", "Y -2.334 0.193 0.224", "O -1.116 -0.735 2.039", "O -4.091 1.226 -0.289", "O -1.078 -0.266 -1.499", "Y 2.392 0.205 0.200", "O 1.071 1.237 -1.474", "Cl 3.847 2.387 0.326", "Cl 3.897 -1.395 1.632", "O -3.485 -1.863 0.495", "O 3.696 -0.584 -1.683", "O 0.956 -1.576 -0.444", "O 1.030 0.750 1.841", "H -0.894 2.747 0.366", "H -0.213 -0.278 2.066", "H -4.921 1.601 0.026", "H 0.140 -1.226 -0.918", "H 0.872 2.183 -1.403", "H 0.187 0.758 -1.572", "H -0.950 -1.690 2.031", "H -1.413 -0.505 -2.375", "H -3.003 -2.686 0.676", "H 3.530 -0.183 -2.552", "H 4.659 -0.697 -1.626", "H -4.225 -2.103 -0.086", "H 1.328 -2.274 -1.004", "H 1.375 1.063 2.689", "H -0.181 1.685 1.322"]}, "run_times": ["search by a learned potential (OrbMol-v2) plus a model of solvation (28 atoms): 799 s on 32 vCPUs (AMD EPYC).", "convergence of saddles, with the descents to their ends, by B3LYP-D4 in C-PCM water, in PySCF (28 atoms): 1,948 s on 16 vCPUs (Intel Xeon).", "relaxation of the lowest candidates by B3LYP-D4 in C-PCM water, in PySCF, 2 runs (28 atoms): 872 to 1,207 s each on 16 vCPUs (AMD EPYC, Intel Xeon).", "search by a learned potential (OrbMol-v2) plus a model of solvation, 7 runs (13 to 28 atoms): 72 to 781 s each on 16 vCPUs (AMD EPYC, Intel Xeon).", "vibrations by B3LYP-D4 in C-PCM water, in PySCF, 3 runs (28 atoms): 1,042 to 1,202 s each on 32 vCPUs (AMD EPYC).", "def2-TZVPD single points in PySCF, in four functionals in SMD water, and in ωB97M-V also in C-PCM and a vacuum, 3 runs (28 atoms): 800 to 995 s each on 8 vCPUs (AMD EPYC, Intel Xeon).", "relaxation of the lowest candidates by B3LYP-D4 in C-PCM water, in PySCF, 2 runs (15 atoms): 602 to 642 s each on 8 vCPUs (AMD EPYC).", "vibrations by B3LYP-D4 in C-PCM water, in PySCF, 2 runs (15 atoms): 355 to 391 s each on 16 vCPUs (AMD EPYC, Intel Xeon).", "def2-TZVPD single points in PySCF, in four functionals in SMD water, and in ωB97M-V also in C-PCM and a vacuum, 6 runs (3 to 15 atoms): 18 to 503 s each on 4 vCPUs (AMD EPYC, Intel Xeon).", "relaxation of the lowest candidates by B3LYP-D4 in C-PCM water, in PySCF, 4 runs (3 to 13 atoms): 17 to 240 s each on 4 vCPUs (AMD EPYC, Intel Xeon).", "vibrations by B3LYP-D4 in C-PCM water, in PySCF, 4 runs (3 to 13 atoms): 7 to 194 s each on 4 vCPUs (AMD EPYC, Intel Xeon).", "search by a learned potential (OrbMol-v2) plus a model of solvation, 3 runs (3 to 10 atoms): 10 to 288 s each on 4 vCPUs (AMD EPYC)."]}